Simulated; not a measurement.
{"formula": "Nb9O21(PO4)", "space_group": "I-4", "property": "point defect", "of": {"defect": "Ti on Nb's site", "site": ["Nb", "8g", 0.1093, 0.2181, -0.0068]}, "method": {"name": "HSE06 supercell at one k-point, with the atoms held where r²SCAN left them after a search in PBEsol, and corrected for its size", "program": "VASP 6.6.1, with our DFT code for the band gap and the permittivities, and pydefect 0.10.1 for the correction"}, "notes": ["VASP then ran HSE06 on five of the defect's structures and on the perfect cell, with the atoms held. Those are the states that were stable in r²SCAN or might become so, with any other spin that lay lowest in PBEsol but that neither of the two could hold, and the hybrid hasn't tested any other charge. The valence-band top is the perfect cell's highest level, moved by r²SCAN's step from its k-point to the true top, and the gap of 3.7 eV is HSE06's by our DFT code.", "Where Ti has a partly filled d or f shell, its levels are less sure, since its structures and spins come from semilocal functionals, and a hybrid too can misplace such a shell.", "Only the nearest neighbours are listed, so longer bonds may be left out.", "In such a compound of Nb, HSE06's gap may be too wide as well as too narrow, and the levels' depths err with it.", "The remaining notes are on the crystal's structure and ground state.", "The gap in r²SCAN is typically 20 to 30% too narrow, by our tests."], "caution": "Some of these results are doubtful; see the notes after them.", "values": {"host_band_gap_eV": 3.69, "stable_charges": null, "transition_levels": [{"charges": "+2/-1", "above_valence_band_eV": null, "below_conduction_band_eV": null}]}, "structure": {"cell": {"a": 15.671, "c": 3.823}, "sites": [["Nb", "2a", 0, 0, 0], ["Nb", "8g", 0.1093, 0.2181, -0.0068], ["Nb", "8g", 0.1131, 0.6709, -0.0036], ["P", "2c", 0, 0.5, 0.25], ["O", "2b", 0, 0, 0.5], ["O", "8g", 0.0106, 0.7198, -0.0097], ["O", "8g", 0.0508, 0.4352, 0.469], ["O", "8g", 0.053, 0.116, -0.0023], ["O", "8g", 0.1128, 0.252, 0.4912], ["O", "8g", 0.1554, 0.3553, -0.0095], ["O", "8g", 0.1753, 0.7799, 0.0175]], "relaxed_in": "r²SCAN", "starting_structure": "a measured one from the Crystallography Open Database"}, "ground_state": {"method": "r²SCAN", "program": "our DFT code", "energy_above_hull_meV_per_atom": 0, "magnetic_order": "none"}, "notes_on_the_results": {"notes": ["By its imaginary polar vibration the perfect crystal would distort at 0 K, and these numbers are for the undistorted form.", "Charges from +3 to −1 were calculated, in a supercell of 105 atoms whose images lie 11.5 Å apart. There, at one mean-value k-point, away from Γ, VASP relaxed 17 defect structures with PBEsol, and then, with r²SCAN, the best at each charge that the defect held. A relaxation stops, often at its first step in the second functional, once it is predicted to gain under 4 meV more in the first or 8 meV in the second, and that gain is counted. One that runs out of steps may have up to 50 meV left. The size correction (after Kumagai and Oba) uses a static permittivity taken as 49 to over 200 by axis. In our DFT code's perturbation theory with r²SCAN a polar vibration is imaginary, at 150i cm⁻¹, so the crystal has no static permittivity of its own, and that vibration is taken as real and very soft. Of three sites it is on the one that is lowest at a charge of −1, by 0.06 and 0.08 eV in PBEsol. Its other charges were started only there, and on another site its levels may differ.", "The study in r²SCAN has these doubts. The closed shell at a charge of +1 came out unstable beside a stable open one, from whose structure it wasn't started. So a lower form or spin of it may have been missed, and its energy and levels aren't settled. The hybrid ran only on its structures, so a level beside a charge of +1 isn't settled here either.", "As the Fermi level rises through the gap, the defect's charge seems to go from +2 to −1. (+2/−1) isn't settled, and came out 1.37 eV above the valence-band top and 2.31 eV below the conduction-band bottom. It takes more than one electron at once (negative U), and there the charge +1 lies 0.44 eV higher and 0 lies 0.66 eV higher.", "Counting from the valence-band top, the study from r²SCAN's energies, in the same gap, has (+2/−1) at 1.32 eV. Not all of that study's levels are settled.", "At a charge of −1, it has 6 O at 1.83 to 2.19 Å, where Nb had 6 O at 1.83 to 2.27 Å. At a charge of +2, with one unpaired electron and 93% of the atoms' spin on two O, it has 6 O at 1.81 to 2.14 Å, where Nb had 5 O at 1.83 to 2.12 Å, and lies 0.5 Å off the site, and one O atom has moved 1.4 Å off its site, and two O have formed a bond of 1.33 Å.", "At a charge of +2, HSE06 leaves a force of 0.8 eV/Å, net of any in the perfect cell, on an atom, so that state might gain up to some tenths of an eV by relaxing.", "Another form of this crystal is 1 meV per atom lower, so this one may be unstable to a distortion that this supercell can't hold."], "on_the_method": {"known_error": "Only two deep acceptors' levels were checked, which were 0.06 and 0.13 eV deeper than measured."}}, "run_times": {"this_property": ["Our DFT code, r²SCAN single point (35 atoms, 24 k-points): 21 s on 4 vCPUs (AMD EPYC).", "Our DFT code, HSE06 single point with band energies (35 atoms, 24 k-points, bands at 4 k-points): 5.2 min on 16 vCPUs (AMD EPYC).", "Our DFT code, r²SCAN single point with band energies (35 atoms, 40 k-points, bands at 4 k-points): 15 s on 16 vCPUs (AMD EPYC).", "Our DFT code, r²SCAN DFPT Γ-point phonons, permittivity and Born charges with their ground state (35 atoms, 40 k-points, further k-points of its own for the field's response): 3.6 min on 16 vCPUs (AMD EPYC).", "pydefect, finite-size charge corrections, 31 runs: 2 to 4 s each on 4 vCPUs (AMD EPYC), summing to 93 s.", "Its runs, timed or not, include those on the perfect crystal, and the semilocal search for the defect's structures."]}}